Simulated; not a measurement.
{"formula": "NaCaAs", "space_group": "Pnma", "property": "effective masses", "method": {"name": "r²SCAN without spin–orbit coupling or phonons, as the bare bands' conductivity masses, averaged over each edge's carriers at 300 K", "program": "The DFT code and BoltzTraP2 26.3.1", "known_error": "In our tests against HSE06 with spin–orbit coupling, r²SCAN's mean masses were 8% off for the electrons of 12 semiconductors and 13% off for the holes of nine, which were mostly too light."}, "notes": ["A carrier's mass is the harmonic mean over directions.", "The distance to the next band is the least at one k-point, among the states within 0.1 eV of the edge.", "The remaining notes are on the crystal's structure and ground state.", "The gap in r²SCAN is typically 20 to 30% too narrow, by our tests."], "structure": {"cell": {"a": 7.476, "b": 4.403, "c": 8.894}, "sites": [["Na", "4c", 0.1346, 0.25, 0.0587], ["Ca", "4c", 0.041, 0.25, 0.675], ["As", "4c", 0.2381, 0.25, 0.3738]], "relaxed_in": "r²SCAN", "starting_structure": "a calculated one from the Alexandria database"}, "values": {"electron_mass_mₑ": 0.26, "electron_masses_by_direction_mₑ": {"along b": 0.21, "along c": 0.25, "along a": 0.35}, "electron_density_of_states_mass_mₑ": 0.24, "effective_density_of_conduction_states_at_300_K_per_cm3": 2.9e+18, "conduction_bottom_at": "Γ", "distance_to_the_next_conduction_band_eV": 0.17, "hole_mass_mₑ": 0.8, "hole_masses_by_direction_mₑ": {"along b": 0.43, "along a": 1.0, "along c": 2.2}, "hole_density_of_states_mass_mₑ": 1.3, "effective_density_of_valence_states_at_300_K_per_cm3": 3.9e+19, "valence_top_at": "Γ", "distance_to_the_next_valence_band_eV": 0.0}, "ground_state": {"method": "r²SCAN", "program": "dft", "energy_above_hull_meV_per_atom": 23, "magnetic_order": "none"}, "notes_on_the_results": {"notes": ["The remaining notes are on the crystal's structure and ground state.", "The crystal lies 23 meV per atom above another structure of this formula, one from our own calculations in space group Pnma too but with its atoms arranged differently."]}, "run_times": {"this_property": ["r²SCAN single point with band energies, 2 runs (12 atoms, 45 k-points): 12 s (bands at 1 k-point) and 26 s (bands at 40 k-points) on 4 vCPUs (Intel Xeon).", "r²SCAN single point with band energies, 5 runs (12 atoms, 45 k-points): from 7 s (bands at 249 k-points) to 17 s (bands at 251 k-points) on 16 vCPUs, summing to 59 s.", "BoltzTraP2, band interpolation and Boltzmann transport (12 atoms, 10 bands, 706 irreducible k-points): 23 s on 4 vCPUs (AMD EPYC).", "Together these used 20 vCPU-minutes."]}}